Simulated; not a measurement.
{"formula": "Fr2TiF6", "space_group": "P-3m1", "property": "Bader charges", "method": {"name": "r²SCAN+U (U = 1.4 eV on Ti), with Bader's analysis of the density", "program": "our DFT code", "known_error": "In our tests on over 100 crystals, our DFT code's and VASP's mean charges of an element differed by 0.01 e in the median, and by about 0.3 e at most, in perchlorates, where our DFT code's match a calculation with all the electrons."}, "notes": ["A Bader charge is not an oxidation state: in a salt it's usually smaller, and in an alloy it also counts how the atoms share the space.", "Our own script averages the atoms' charges, and gives any maximum of the density on a bond between two like atoms of a non-metal or metalloid to those atoms.", "The values leave out spin–orbit coupling.", "The remaining notes are on the crystal's structure and ground state.", "Nearly all the compounds of Fr from which the hull is built are copies of like elements' compounds, so a missing competing phase is likelier than usual.", "In our tests on five chlorides and bromides, the gap in r²SCAN with a U was up to 1.5 eV too narrow. We have tested no fluoride, whose gap may be several eV too narrow.", "With spin–orbit coupling a gap in r²SCAN+U is usually too narrow, so it needn't be nearer the real one than the gap without."], "structure": {"cell": {"a": 6.347, "c": 5.064}, "sites": [["Fr", "2d", "1/3", "2/3", 0.2999], ["Ti", "1a", 0, 0, 0], ["F", "6i", 0.1417, 0.8583, 0.7917]], "relaxed_in": "r²SCAN+U (U = 1.4 eV on Ti)", "starting_structure": "a guess, made by putting other elements into another crystal's structure, with its cell estimated from like compounds, by learned potentials and a fit to DFT's volumes"}, "values": {"mean_charges_e": {"Fr": 0.96, "Ti": 2.57, "F": -0.75}, "mean_basin_volumes_Å3": {"Fr": 37.6, "Ti": 6.5, "F": 15.8}}, "ground_state": {"method": "r²SCAN+U", "program": "our DFT code", "energy_above_hull_meV_per_atom": 0, "magnetic_order": "none"}, "run_times": {"this_property": ["Our DFT code, r²SCAN+U single point with Bader charges (9 atoms, 243 k-points): 23 s on 4 vCPUs (Intel Xeon)."]}}